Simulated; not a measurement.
{"formula": "Li2PbOsCl8", "space_group": "P-1", "property": "electric field gradients and quadrupole couplings", "method": {"name": "r²SCAN+rVV10", "program": "dft", "known_error": "These runs use the DFT code's usual PAW data, as the ground state did."}, "notes": ["The gradients are for atoms at rest. Vzz is the tensor's principal value of largest size. A coupling is the size of eQVzz/h, for the isotope's tabulated quadrupole moment Q (Stone, IAEA, INDC(NDS)-0833, 2021). A site's number counts its element's sites in the structure's order.", "Spin–orbit coupling is left out, which can move the gradients at and beside Pb and Os. In our tests it moved some heavy elements' by next to nothing, and Bi's in Bi₂Se₃ by over half.", "We haven't compared a gradient at Pb and Os with measurement, so the known error doesn't cover it.", "The gradients are those of the magnetic state, whose order, uneven filling of the orbitals or slight distortion can give a site a gradient or an asymmetry that the structure's symmetry forbids. Where it makes a site's atoms differ, the largest is given. An NQR line leaves out the hyperfine field of that order, which would split it.", "The gradient at Os depends on how its open d shell is filled, which spin–orbit coupling, left out here, can change. In our tests on four salts of Fe with nearly degenerate d orbitals, the splittings were mostly 1.6 to 3 times too large.", "The remaining notes are on the crystal's structure and ground state.", "Without a U, the gap in r²SCAN+rVV10 of a compound with moments on an open d shell can be several times too narrow.", "The magnetic orders were compared without spin–orbit coupling, which is strong on Os, and can change which is lowest.", "r²SCAN+rVV10 can choose the wrong magnetic order, or give one to a crystal that really has none."], "caution": "Some of these results are doubtful; see the notes after them.", "structure": {"cell": {"a": 6.13, "b": 6.35, "c": 8.103, "alpha": 67.67, "beta": 89.1, "gamma": 79.63}, "sites": [["Li", "2i", 0.4672, 0.3233, 0.1927], ["Pb", "1a", 0, 0, 0], ["Os", "1b", 0, 0, 0.5], ["Cl", "2i", 0.0778, 0.2693, 0.2188], ["Cl", "2i", 0.142, 0.2122, 0.6405], ["Cl", "2i", 0.3457, 0.7739, 0.5209], ["Cl", "2i", 0.4343, 0.7258, 0.0723]], "relaxed_in": "r²SCAN+rVV10", "starting_structure": "a calculated one from the Alexandria database"}, "values": {"sites": {"Li": {"Vzz_1e21_V_per_m2": 0.069, "asymmetry": 0.81, "isotope": "7Li", "quadrupole_coupling_size_MHz": 0.066, "highest_NQR_line_MHz": 0.037}, "Pb": {"Vzz_1e21_V_per_m2": 28.3, "asymmetry": 0.41}, "Os": {"Vzz_1e21_V_per_m2": 26.4, "asymmetry": 0.76, "Vzz_axis": "at 26° to its shortest bond (to Cl)", "isotope": "189Os", "quadrupole_coupling_size_MHz": 548, "highest_NQR_line_MHz": 299}, "Cl1": {"Vzz_1e21_V_per_m2": 15.8, "asymmetry": 0.27, "isotope": "35Cl", "quadrupole_coupling_size_MHz": 31.1, "highest_NQR_line_MHz": 15.8}, "Cl2": {"Vzz_1e21_V_per_m2": 16.3, "asymmetry": 0.38, "isotope": "35Cl", "quadrupole_coupling_size_MHz": 32.2, "highest_NQR_line_MHz": 16.5}, "Cl3": {"Vzz_1e21_V_per_m2": 16.4, "asymmetry": 0.16, "isotope": "35Cl", "quadrupole_coupling_size_MHz": 32.3, "highest_NQR_line_MHz": 16.2}, "Cl4": {"Vzz_1e21_V_per_m2": 4.94, "asymmetry": 0.3, "isotope": "35Cl", "quadrupole_coupling_size_MHz": 9.77, "highest_NQR_line_MHz": 4.96}}}, "ground_state": {"method": "r²SCAN+rVV10", "program": "dft", "energy_above_hull_meV_per_atom": 56, "magnetic_order": "antiferromagnetic"}, "notes_on_the_results": {"notes": ["By Löwdin's projections in the DFT code, Os's d orbitals hold 6.38 electrons, and dxy + dx²−y² − (dxz + dyz)/2 − dz² is +0.57, with z along the axis of Vzz. These counts move charge from anions to cations, so they compare only between sites with like neighbours, and to about 0.03 electron. A positive imbalance makes Vzz more positive, but uneven p orbitals, which aren't counted, often outweigh it.", "Where the asymmetry is near 1, Vzz's sign and axis say little."]}, "run_times": {"this_property": ["r²SCAN+rVV10 single point with electric field gradients (24 atoms, 72 k-points, spin-polarised): 49 s on 16 vCPUs (Intel Xeon).", "r²SCAN+rVV10 single point (24 atoms, 72 k-points, spin-polarised): 2.1 min on 16 vCPUs (Intel Xeon).", "Together these used 47 vCPU-minutes."]}}